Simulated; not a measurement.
{"formula": "La2AuZn3Ge4", "space_group": "P-4m2", "property": "Mössbauer parameters", "of": {"nucleus": "197Au"}, "method": {"name": "r²SCAN", "program": "dft", "known_error": "Those of linear gold(I) were 11 to 38% too small, and those of square-planar gold(III) up to 1.9 mm/s off, most of all where the measured one is near zero."}, "notes": ["Spin–orbit coupling is left out, which can move the gradients at and beside Au. In our tests it moved some heavy elements' by next to nothing, and Bi's in Bi₂Se₃ by over half."], "values": {"sites": {"Au": {"isomer_shift_mm_per_s": null, "quadrupole_splitting_mm_per_s": -1.09, "Vzz_1e21_V_per_m2": -10.3, "asymmetry": 0, "Vzz_axis": "along c"}}}, "structure": {"cell": {"a": 4.422, "c": 10.259}, "sites": [["La", "2g", 0, 0.5, 0.251], ["Au", "1a", 0, 0, 0], ["Zn", "1b", 0.5, 0.5, 0], ["Zn", "2g", 0, 0.5, 0.6249], ["Ge", "1c", 0.5, 0.5, 0.5], ["Ge", "1d", 0, 0, 0.5], ["Ge", "2g", 0, 0.5, 0.8617]], "relaxed_in": "r²SCAN", "starting_structure": "a calculated one from the Alexandria database"}, "ground_state": {"method": "r²SCAN", "program": "dft", "energy_above_hull_meV_per_atom": 24, "magnetic_order": "none"}, "notes_on_the_results": {"notes": ["The parameters are for atoms at rest. Velocities are for the γ ray of 77.3 keV. The splitting has the sign of eQVzz, for the ground level's tabulated quadrupole moment Q of +547 mb (Stone, IAEA, INDC(NDS)-0833, 2021).", "At Au the isomer shift comes out as +2.15 mm/s.", "By Löwdin's projections in the DFT code, Au's d orbitals hold 9.61 electrons, and dxy + dx²−y² − (dxz + dyz)/2 − dz² is +0.02, with z along the axis of Vzz. These counts move charge from anions to cations, so they compare only between sites with like neighbours, and to about 0.03 electron. A positive imbalance makes Vzz more positive, but uneven p orbitals, which aren't counted, often outweigh it.", "The isomer shift is against a source in Pt, from the density at the nucleus by a straight line that is fitted to the measured shifts of 12 sites. It misses those by nearly a fifth of their range, so the shift isn't given as a value."]}, "run_times": {"this_property": ["r²SCAN single point with electric field gradients (10 atoms, 1,960 k-points): 2.7 min on 4 vCPUs (Intel Xeon).", "r²SCAN single point with electric field gradients on a coarser k-mesh as a check (10 atoms, 968 k-points): 53 s on 4 vCPUs (Intel Xeon).", "r²SCAN single point (10 atoms, 432 k-points): 46 s on 4 vCPUs (AMD EPYC).", "Together these used 17 vCPU-minutes."]}}